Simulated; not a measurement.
{"formula": "Ba24Sr5", "space_group": "Cm", "property": "relaxed structure and formation energy", "method": {"name": "r²SCAN", "program": "dft", "known_error": "On alloys and other crystals with few anions or none in our tests, it missed measured formation enthalpies by 0.05 eV per atom and volumes by 1.5% on average. Its competing phases and elements may have used any of our builds. Put on one zero, their energies agreed within 0.13 meV per atom in nine of ten, but about one magnetic run in fifty ended in another state."}, "notes": ["A learned potential took the relaxation's first steps, and DFT finished it. No distortion of lower symmetry was looked for, except any that an order of spins or orbitals brings, so the crystal may be unstable against one.", "The hull is built from a list of measured and predicted phases of these elements, in the same method. Most of those were relaxed by a learned potential and then loosely by DFT, which in a few left the potential's cell as it was.", "The states at the Fermi level are averaged over about 0.1 eV.", "A label such as Ba1 counts that element's sites, in the structure's order.", "The formation energy is relative to bcc Ba and fcc Sr (ferromagnetic in r²SCAN, unlike the real metal; the moments lower that metal by about 8 meV per Sr atom).", "Our list of phases has no other structure of this formula, so none was compared."], "caution": "Some of these results are doubtful; see the notes after them.", "structure": {"cell": {"a": 15.553, "b": 22.049, "c": 13.312, "beta": 124.26}, "sites": [["Ba", "2a", 0, 0, 0], ["Ba", "2a", 0.043, 0, 0.554], ["Ba", "2a", 0.2297, 0, 0.9194], ["Ba", "2a", 0.7229, 0, 0.455], ["Ba", "4b", 0.0057, 0.4078, 0.1026], ["Ba", "4b", 0.102, 0.3138, 0.9256], ["Ba", "4b", 0.1202, 0.2925, 0.4221], ["Ba", "4b", 0.1345, 0.0931, 0.3619], ["Ba", "4b", 0.1934, 0.4081, 0.7363], ["Ba", "4b", 0.2595, 0.155, 0.1492], ["Ba", "4b", 0.3439, 0.3426, 0.324], ["Ba", "4b", 0.4124, 0.1825, 0.5534], ["Ba", "4b", 0.4293, 0.2935, 0.0447], ["Ba", "4b", 0.465, 0.3623, 0.7366], ["Sr", "2a", 0.4114, 0, 0.7319], ["Sr", "2a", 0.4158, 0, 0.3777], ["Sr", "2a", 0.7776, 0, 0.0995], ["Sr", "4b", 0.2342, 0.1789, 0.7359]], "relaxed_in": "r²SCAN", "before_relaxation": {"source": "a calculated one from the Alexandria database", "space_group": "I-43m", "cell": {"a": 15.335}, "sites": [["Ba", "24g", 0.094, 0.094, 0.283], ["Ba", "24g", 0.138, 0.138, 0.5505], ["Sr", "2a", 0, 0, 0], ["Sr", "8c", 0.3233, 0.3233, 0.3233]]}}, "values": {"formation_energy_eV_per_atom": 0.038, "energy_above_hull_meV_per_atom": 59, "cohesive_energy_eV_per_atom": 1.96, "band_gap_eV": 0.0, "states_at_fermi_level_per_eV_per_atom": 0.84, "unenhanced_sommerfeld_coefficient_mJ_per_K2_per_mol_of_atoms": 1.97, "density_g_per_cm3": 3.29, "volume_Å3_per_atom": 65.05, "magnetic_order": "ferrimagnetic", "kind_of_order_is_decided_in_this_method": false, "net_moment_μB_per_formula_unit": 5.84, "dimensions_of_bonding": 3, "is_polar": true, "nearest_neighbours_Å": {"Ba–Ba": 4.01, "Ba–Sr": 4.28}, "neighbours": {"Ba1, Ba4, Ba7, Ba10, Ba11, Ba13 and Ba14": "11 Ba at 4.27 to 4.84 Å and 1 Sr at 4.28 to 4.34 Å", "Ba2, Ba3, Ba5, Ba6 and Ba9": "8 Ba at 4.01 to 4.58 Å and 3 Sr at 4.66 to 4.87 Å", "Ba8 and Ba12": "8 Ba at 4.08 to 4.54 Å and 3 Sr at 4.60 to 4.81 Å", "Sr1": "12 Ba at 4.68 to 4.87 Å and 3 Sr (1 at 4.75 and 2 at 4.83 Å)", "Sr2": "9 Ba at 4.28 to 4.73 Å and 1 Sr at 4.75 Å", "Sr3": "9 Ba at 4.31 to 4.75 Å", "Sr4": "9 Ba at 4.29 to 4.78 Å"}, "lowest_mixture_of_other_formulas": [{"formula": "Ba13Sr2", "space_group": "P-1", "share_of_atoms": 0.952, "formation_energy_eV_per_atom": -0.022, "structure_is_from": "Alexandria"}, {"formula": "BaSr17", "space_group": "C2/m", "share_of_atoms": 0.048, "formation_energy_eV_per_atom": -0.006, "structure_is_by_analogy": true}], "energy_above_that_mixture_meV_per_atom": 59}, "notes_on_the_results": {"notes": ["The crystal's relaxation began in space group I-43m with 29 atoms in the primitive cell, and didn't keep that symmetry.", "The magnetic order is undecided, since the lowest states are too close to rank with confidence. DFT often gives a metal weak moments that the real one lacks, so this one's may not be real."]}, "run_times": {"relaxation_and_ground_state": ["The learned potential PET-MAD, first guess at the structure, which DFT may not use (29 atoms): 8 s on 4 vCPUs (Intel Xeon).", "r²SCAN single point (29 atoms, 2×2×2 k-mesh, spin-polarised): 2.0 min on 4 vCPUs (Intel Xeon).", "r²SCAN single point, 20 runs (light settings): from 24 s (29 atoms, 3×3×3 k-mesh) to 27 min (29 atoms, 3×3×3 k-mesh, spin-polarised) on 16 vCPUs, summing to 2.2 h.", "r²SCAN relaxation, 8 runs (29 atoms, spin-polarised): from 2.3 min (4×4×4 k-mesh, 2 steps) to 32 min (3×3×3 k-mesh, 14 steps) on 16 vCPUs (Intel Xeon), summing to 89 min.", "r²SCAN single point (29 atoms, 3×3×3 k-mesh, spin-polarised, light settings): 27 min on 16 vCPUs (Intel Xeon).", "r²SCAN single point with band energies (29 atoms, 60 k-points, bands at 70 k-points, spin-polarised): 20 min on 16 vCPUs (Intel Xeon).", "Together these used 72 vCPU-hours."]}}